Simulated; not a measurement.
{"formula": "Ag2NiScF7", "space_group": "Imm2", "property": "refractive index and optical absorption", "method": {"name": "r²SCAN+U by independent particles, moved to HSE06's gap, without excitons, local fields, phonons or spin–orbit coupling", "program": "dft", "known_error": "We have no test on magnets, and in our tests on 54 other crystals with direct gaps over 1.2 eV, it missed the refractive index measured below the gap by 3% on average."}, "notes": ["In a magnet one shift for all transitions is crude, and those within an ion's own shell, which colour many such crystals, are missing.", "The onsets share the error of HSE06's gap. In our tests on 44 magnetic insulators of 3d metals, HSE06 missed the measured gap, mostly an edge of absorption, by 0.7 eV on average, and was usually too wide.", "The remaining notes are on the crystal's structure and ground state.", "In our tests on five chlorides and bromides, the gap in r²SCAN with a U was up to 1.5 eV too narrow. We have tested no fluoride, whose gap may be several eV too narrow.", "r²SCAN+U can choose the wrong magnetic order, or give one to a crystal that really has none."], "values": {"refractive_index_at_long_wavelengths": 1.59, "electronic_permittivity": 2.52, "refractive_index_at_589_nm": 1.6, "refractive_index_at_589_nm_by_polarisation": {"along a": 1.61, "along b": 1.6, "along c": 1.6}, "birefringence_at_long_wavelengths": 0.011, "birefringence_at_589_nm": 0.011, "abbe_number": 58, "onset_of_direct_absorption_at_1_per_μm_eV": 5.1, "onset_above_band_gap_eV": 1.1, "onset_of_direct_absorption_at_10_per_μm_eV": 6.52, "direct_absorption_at_589_nm_per_μm": 0, "efficiency_of_an_ideal_solar_cell_0.5_μm_thick_by_direct_absorption_percent": 0.0}, "structure": {"cell": {"a": 7.432, "b": 10.525, "c": 7.778}, "sites": [["Ag", "4c", 0.2421, 0, 0], ["Ag", "4d", 0, 0.2658, 0.2105], ["Ni", "4c", 0.2481, 0, 0.4618], ["Sc", "4d", 0, 0.2481, 0.7148], ["F", "2a", 0, 0, 0.371], ["F", "2b", 0, 0.5, 0.0482], ["F", "4d", 0, 0.1545, 0.944], ["F", "4d", 0, 0.3487, 0.4907], ["F", "8e", 0.1978, 0.1325, 0.6392], ["F", "8e", 0.1999, 0.3666, 0.7848]], "relaxed_in": "r²SCAN+U (U = 2.4 eV on Ni)", "starting_structure": "a calculated one from the Materials Cloud three-dimensional crystals database, as copied in the data set Massive Atomic Diversity"}, "ground_state": {"method": "r²SCAN+U", "program": "dft", "energy_above_hull_meV_per_atom": 14, "magnetic_order": "antiferromagnetic"}, "notes_on_the_results": {"notes": ["Every transition is moved up by 1.54 eV, which makes the least direct gap 4.07 eV, as in HSE06. The band gap in HSE06 is 4.00 eV, and without phonons nothing is absorbed between the two.", "The transition across r²SCAN+U's least direct gap, at Γ, is forbidden or nearly so: its Kane energy 2|p|²/m is under 0.01 eV. The first transition at that point whose mean Kane energy is 1 eV or more lies 2.99 eV higher.", "Direct absorption that is under 1 per μm, but can still matter in a thick piece, begins at the least direct gap of 4.07 eV.", "Some polarisation reaches 1 per μm at 5.05 eV, and at 5.20 eV all of them do, a spread of 0.14 eV. By axis, it is first reached at 5.20 eV along a, 5.05 eV along b and 5.09 eV along c.", "Up to 11 eV, the mean ε₂, smoothed, has peaks of 0.64 at 6.6 eV and 2.8 at 10.5 eV."]}, "run_times": {"this_property": ["HSE06 single point with band energies (22 atoms, 3×3×3 k-mesh, bands at 1 k-point, spin-polarised): 96 s on 16 vCPUs (AMD EPYC).", "r²SCAN+U single point with independent-particle optics, 2 runs (22 atoms, 5×5×5 k-mesh, spin-polarised): 64 s (1 k-point for the optics, 55 empty bands) and 16 min (86 empty bands) on 16 vCPUs (AMD EPYC).", "Together these used 5.1 vCPU-hours."]}}